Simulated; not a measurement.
{"formula": "BP", "space_group": "F-43m", "property": "the elastic constants, and the bulk, shear and Young's moduli", "method": {"name": "small strains, starting from the crystal as relaxed in revTPSS", "program": "VASP 6.6.1", "run_in": "revTPSS", "as_run": ["VASP strained the relaxed crystal, in revTPSS."], "in_general": "The cell is strained slightly along each independent direction, its atoms are relaxed, and the elastic constants are read from the stresses, in the ground state's own method and magnetic order. The moduli are Hill's means for a dense polycrystal at 0 K. They say how a perfect crystal gives at first, and nothing of when it yields or breaks. Our DFT code, VASP or ABINIT gives the forces and stresses, and our own scripts fit the constants to them. Outside our DFT code they also relax the atoms, and they correct VASP's stress for its cutoff."}, "notes": ["VASP strained the relaxed crystal, in revTPSS."], "values": {"bulk_modulus_in_GPa": 165, "shear_modulus_in_GPa": 163, "Young's_modulus_in_GPa": 368}, "structure": {"cell": {"a": 4.529}, "sites": [["B", "4a", 0, 0, 0], ["P", "4c", 0.25, 0.25, 0.25]], "relaxed_in": "revTPSS", "starting_structure": "a measured one from the Crystallography Open Database"}, "notes_on_the_results": {"notes": ["Elastic constants in GPa (atoms relaxed under strains of about 1%): C₁₁ = 341, C₁₂ = 76.9, C₄₄ = 188.", "A polycrystal, by Hill's mean: bulk modulus 165 GPa, shear modulus 163 GPa, Young's modulus 368 GPa, Poisson's ratio 0.13."]}, "run_times": {"this_calculation": ["The learned potential PET-OMat, finite-difference Hessian to precondition DFT's relaxation, 2 runs (2 atoms): 8 to 9 s each on 4 vCPUs (AMD EPYC).", "VASP, revTPSS relaxation in a fixed cell for the elastic constants, 2 runs (2 atoms, 9×9×9 k-mesh, 2 steps): 25 to 27 s each on 4 vCPUs (AMD EPYC).", "Together these used 4.6 vCPU-minutes."]}}